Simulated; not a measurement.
{"formula": "ZrS2", "space_group": "P6_3mc", "property": "second-order optical susceptibility", "method": {"name": "r²SCAN perturbation theory to third order, for the electrons at low frequency with the ions held, on the structure from r²SCAN+rVV10", "program": "The DFT code, with our own scripts for the figures over directions", "known_error": "In our tests on CdTe, ZnGeP₂, GaAs and ZnO, whose gaps in r²SCAN are under 1.5 eV, the largest entries were 1.2, 1.2, 1.35 and 3.2 times those measured with infrared light (ZnO's by Zu et al., arXiv:2304.14532), and a smaller entry was far rougher."}, "notes": ["The response has local fields but no excitons, and keeps r²SCAN's own gap, which is about 1.3 eV on its k-mesh, though a mesh can miss the band edges.", "d is half of χ⁽²⁾, in Voigt's notation with x along a and z along c. Symmetry, and Kleinman's at low frequency, gives the entries that aren't listed, and all change sign in the inverted crystal.", "A powder's d is Kurtz and Perry's root mean square over orientations, which ignores phase matching. The largest d is a size, without its sign.", "Miller's ratio is the powder's d over the cube of the mean linear susceptibility.", "The remaining notes are on the crystal's structure and ground state.", "The gap in r²SCAN+rVV10 is typically 20 to 30% too narrow, by our tests."], "structure": {"cell": {"a": 3.677, "c": 11.854}, "sites": [["Zr", "2b", "1/3", "2/3", 0], ["S", "2a", 0, 0, 0.1216], ["S", "2b", "1/3", "2/3", 0.3785]], "relaxed_in": "r²SCAN+rVV10", "starting_structure": "a calculated one from the Open Quantum Materials Database"}, "values": {"powder_d_pm_per_V": 3.63, "largest_d_with_pump_and_harmonic_polarised_alike_pm_per_V": 8.94, "light_polarised_for_that_d": "along c", "d_pm_per_V": {"d33": -8.94, "d31": 0.99}, "refractive_indices_for_light_polarised": {"across c": 3.07, "along c": 2.178}, "miller_ratio_pm_per_V": 0.011}, "measured": ["Measured on ZrS2 (P-3m1): refractive index 3.14 (in the basal plane).", "Measured on ZrS2 (P-3m1): refractive index 1.74 (along c)."], "ground_state": {"method": "r²SCAN+rVV10", "program": "dft", "energy_above_hull_meV_per_atom": 0, "magnetic_order": "none"}, "run_times": {"this_property": ["r²SCAN DFPT Raman tensors and χ⁽²⁾ with their ground state (6 atoms, 72 k-points, 676-point k-mesh for the density and further k-points of its own for the field's response): 57 s on 16 vCPUs (AMD EPYC)."]}}